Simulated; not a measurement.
{"formula": "HfNiCu4", "space_group": "F-43m", "property": "orbital make-up of the electronic states", "method": {"name": "r²SCAN, with Löwdin's projections of the states", "program": "our DFT code", "known_error": "In our tests on 61 crystals, our DFT code and VASP agreed within 0.05 eV on a centre and 1 point on a share nine times in ten, but another choice of orbitals often changes a share by 10 to 60% of itself, and typically moves a centre by 0.1 eV, or by 0.3 for an early metal's d and 0.7 for a metal's p."}, "notes": ["Our DFT code projects the states on free atoms' orbitals, made orthogonal by Löwdin's method, and our own script averages over energy, so counts and shares are approximate.", "A shell's centre is the mean energy of the middle 80% of its filled states, over all its element's atoms, and its marks are the means around their 10% and 90% points. Its count includes its share of the bonds, so a formally empty shell has one too.", "Energies are from the Fermi level, and states are counted down to −12 eV, or −17 for Hf 5d. A shell may have gaps between its marks, so its centre is a mean and needn't be a level. Weight in a distant band can pull a mark far out, and the centre too.", "Densities of states are of both spins, and are converged to about 5%, except beside narrow peaks and in dips. Those at the Fermi level are averaged over about 0.1 eV, so beside a steep edge they take in its tail.", "These states are calculated without spin–orbit coupling, which would split Hf 5d."], "caution": "Some of these results are doubtful; see the notes after them.", "values": {"filled_shells": {"Hf 5d": {"electrons_per_atom": 3.3, "centre_eV": -2.66, "lower_mark_eV": -5.5, "upper_mark_eV": -0.3}, "Ni 3d": {"electrons_per_atom": 8.9, "centre_eV": -1.33, "lower_mark_eV": -2.9, "upper_mark_eV": -0.8}, "Cu 3d": {"electrons_per_atom": 9.7, "centre_eV": -3.38, "lower_mark_eV": -4.8, "upper_mark_eV": -1.9}}, "states_at_the_fermi_level_per_eV_per_atom": 0.36, "mean_states_per_eV_per_atom_in_ranges_from_the_fermi_level": {"−1.5 to 0 eV": 1.27, "−0.3 to 0 eV": 0.6, "0 to 0.3 eV": 0.32, "0 to 1.5 eV": 0.25}, "shares_at_the_fermi_level_percent": {"Hf 5d": 24, "Cu 3d": 24, "Ni 3d": 13, "the rest": 40}, "states_at_the_fermi_level_per_eV_per_atom_of_its_element": {"Hf 5d": 0.52, "Ni 3d": 0.27, "Cu 3d": 0.13}}, "structure": {"cell": {"a": 6.745}, "sites": [["Hf", "4a", 0, 0, 0], ["Ni", "4c", 0.25, 0.25, 0.25], ["Cu", "16e", 0.6242, 0.6242, 0.6242]], "relaxed_in": "r²SCAN", "starting_structure": "a calculated one from the Alexandria database"}, "ground_state": {"method": "r²SCAN", "program": "our DFT code", "energy_above_hull_meV_per_atom": 42, "magnetic_order": "none"}, "notes_on_the_results": {"notes": ["Within 1.5 eV of the Fermi level the density of states, per eV and atom and averaged over about 0.1 eV, is highest (3.55) at −1.25 eV. It stays above half of that from −1.43 to −1.07 eV. Within 1.5 eV of the Fermi level it is lowest (0.016) at +1.15 eV.", "The rest of the states lies in shells that aren't named, such as most elements' outer s, or in no orbital, as between the atoms. At the Fermi level it is so large that the named shells are a poor description. Most metals' empty p shells aren't projected on, so their neighbours' counts and shares take in part of that weight."]}, "run_times": {"this_property": ["Our DFT code, r²SCAN single point with density of states (6 atoms, 9×9×9 k-mesh, 17×17×17 k-mesh for the density of states): 38 s on 4 vCPUs (AMD EPYC)."]}}